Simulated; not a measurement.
{"formula": "HfTiNi2Cu2Al2", "space_group": "P-4m2", "property": "electric field gradients and quadrupole couplings", "method": {"name": "r²SCAN", "program": "our DFT code", "known_error": "In our tests on 74 crystals, 83 quadrupole couplings of various elements lay typically 10% from the measured ones, and within 25% four times in five, though small ones can be far off."}, "notes": ["The gradients are for atoms at rest. Vzz is the tensor's principal value of largest size. A coupling is the size of eQVzz/h, for the isotope's tabulated quadrupole moment Q (Stone, IAEA, INDC(NDS)-0833, 2021). A site's number counts its element's sites in the structure's order.", "Spin–orbit coupling is left out, which can move the gradients at and beside Hf. In our tests it moved some heavy elements' by next to nothing, and Bi's in Bi₂Se₃ by over half.", "The gradient at Ni is less sure than the known error says. In our repeats of gradients over 0.3 × 10²¹ V/m² that passed our other checks, our DFT code's and VASP's sizes differed by over a quarter at 17 of 48 sites of Ni and 12 of 44 of Ir, against 4% of all others."], "caution": "Some of these results are doubtful; see the notes after them.", "values": {"sites": {"Hf": {"Vzz_1e21_V_per_m2": -3.27, "asymmetry": 0.0, "isotope": "177Hf", "quadrupole_coupling_size_MHz": 266, "highest_NQR_line_MHz": 57.0}, "Ti": {"Vzz_1e21_V_per_m2": 0.86, "asymmetry": 0.0, "isotope": "49Ti", "quadrupole_coupling_size_MHz": 5.14, "highest_NQR_line_MHz": 1.1}, "Ni": {"Vzz_1e21_V_per_m2": 0.44, "asymmetry": 0.79, "isotope": "61Ni", "quadrupole_coupling_size_MHz": 1.71, "highest_NQR_line_MHz": 0.94}, "Cu": {"Vzz_1e21_V_per_m2": -0.35, "asymmetry": 0.97, "Vzz_axis": "at right angles to c", "isotope": "63Cu", "quadrupole_coupling_size_MHz": 1.85, "highest_NQR_line_MHz": 1.06}, "Al1": {"Vzz_1e21_V_per_m2": 0.37, "asymmetry": 0.0, "isotope": "27Al", "quadrupole_coupling_size_MHz": 1.3, "highest_NQR_line_MHz": 0.391}, "Al2": {"Vzz_1e21_V_per_m2": -0.17, "asymmetry": 0.0, "isotope": "27Al", "quadrupole_coupling_size_MHz": 0.598, "highest_NQR_line_MHz": 0.179}}}, "structure": {"cell": {"a": 4.239, "c": 6.028}, "sites": [["Hf", "1a", 0, 0, 0], ["Ti", "1c", 0.5, 0.5, 0.5], ["Ni", "2g", 0, 0.5, 0.2627], ["Cu", "2g", 0, 0.5, 0.7347], ["Al", "1b", 0.5, 0.5, 0], ["Al", "1d", 0, 0, 0.5]], "relaxed_in": "r²SCAN", "starting_structure": "a calculated one from the Open Quantum Materials Database"}, "ground_state": {"method": "r²SCAN", "program": "our DFT code", "energy_above_hull_meV_per_atom": 9, "magnetic_order": "none"}, "notes_on_the_results": {"notes": ["At Cu, a coarser mesh of k-points changes the gradient by 7%.", "By Löwdin's projections, Cu's d orbitals hold 9.68 electrons, and dxy + dx²−y² − (dxz + dyz)/2 − dz² is 0.00, with z along the axis of Vzz. These counts move charge from anions to cations, so they compare only between sites with like neighbours, and to about 0.03 electron. A positive imbalance makes Vzz more positive, but uneven p orbitals, which aren't counted, often outweigh it.", "At Hf, Ti, Ni, Al1 and Al2, a coarser mesh of k-points may change the gradient by up to a quarter, or by 0.04 × 10²¹ V/m² where it is small.", "Where the asymmetry is near 1, Vzz's sign and axis say little."]}, "run_times": {"this_property": ["Our DFT code, r²SCAN single point with electric field gradients (8 atoms, 3,528 k-points): 31 s on 16 vCPUs (AMD EPYC).", "Our DFT code, r²SCAN single point with electric field gradients (8 atoms, 1,694 k-points): 53 s on 4 vCPUs (AMD EPYC).", "Our DFT code, r²SCAN single point (8 atoms, 768 k-points): 41 s on 4 vCPUs (AMD EPYC).", "Together these used 15 vCPU-minutes."]}}